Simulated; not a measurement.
{"formula": "V6Mo5Ir", "space_group": "Immm", "property": "Mössbauer parameters", "of": {"nucleus": "193Ir"}, "method": {"name": "r²SCAN", "program": "dft", "known_error": "These runs use's own PAW data, which differ from the ground state's."}, "notes": ["Spin–orbit coupling is left out, which can move the gradients at and beside Ir. In our tests it moved some heavy elements' by next to nothing, and Bi's in Bi₂Se₃ by over half."], "values": {"sites": {"Ir": {"isomer_shift_mm_per_s": 1.63, "quadrupole_splitting_mm_per_s": 0.15, "Vzz_1e21_V_per_m2": 0.96, "asymmetry": 0.4, "Vzz_axis": "along b"}}}, "structure": {"cell": {"a": 4.312, "b": 6.086, "c": 12.935}, "sites": [["V", "4g", 0, 0.247, 0], ["V", "8l", 0, 0.2513, 0.3329], ["Mo", "2b", 0, 0.5, 0.5], ["Mo", "4i", 0, 0, 0.1671], ["Mo", "4j", 0.5, 0, 0.3359], ["Ir", "2c", 0.5, 0.5, 0]], "relaxed_in": "r²SCAN", "starting_structure": "a calculated one from the Alexandria database"}, "ground_state": {"method": "r²SCAN", "program": "dft", "energy_above_hull_meV_per_atom": 7, "magnetic_order": "none"}, "notes_on_the_results": {"notes": ["The parameters are for atoms at rest. Velocities are for the γ ray of 73 keV. The splitting has the sign of eQVzz, for the ground level's tabulated quadrupole moment Q of +751 mb (Stone, IAEA, INDC(NDS)-0833, 2021).", "At Ir, a coarser mesh of k-points changes the quadrupole splitting by 0.03 mm/s.", "By Löwdin's projections in the DFT code, Ir's d orbitals hold 7.86 electrons, and dxy + dx²−y² − (dxz + dyz)/2 − dz² is +0.01, with z along the axis of Vzz. These counts move charge from anions to cations, so they compare only between sites with like neighbours, and to about 0.03 electron. A positive imbalance makes Vzz more positive, but uneven p orbitals, which aren't counted, often outweigh it.", "The isomer shift is against Ir metal, from the density at the nucleus by a straight line that is fitted to the measured shifts of 7 sites. So few sites make the known error itself unsure, and five of them are complex ions, which we calculated in salts of our own choice."]}, "run_times": {"this_property": ["r²SCAN single point with electric field gradients (12 atoms, 1,125 k-points): 85 s on 4 vCPUs (Intel Xeon).", "r²SCAN single point with electric field gradients on a coarser k-mesh as a check (12 atoms, 540 k-points): 41 s on 4 vCPUs (Intel Xeon).", "r²SCAN single point (12 atoms, 540 k-points): 15 s on 16 vCPUs (AMD EPYC).", "Together these used 12 vCPU-minutes."]}}